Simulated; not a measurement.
{"formula": "SnB2O3F2", "space_group": "P31m", "property": "point defect", "of": {"defect": "O vacancy"}, "method": {"name": "HSE06 supercell at one k-point, with the atoms held where r²SCAN+rVV10 left them after a search in PBEsol, and corrected for its size", "program": "VASP 6.6.1, with our DFT code for the band gap and the permittivities, and pydefect 0.10.1 for the correction", "known_error": "Seven anion vacancies' levels were 0.5 eV from measured ones on average."}, "notes": ["Charges from +2 to −4 were calculated, in a supercell of 96 atoms whose images lie 10.1 Å apart. There, at one mean-value k-point, away from Γ, VASP relaxed 22 defect structures with PBEsol, and then, with r²SCAN+rVV10, the best at each charge that the defect held. A relaxation stops, often at its first step in the second functional, once it is predicted to gain under 4 meV more in the first or 8 meV in the second, and that gain is counted. One that runs out of steps may have up to 50 meV left. The size correction (after Kumagai and Oba) uses a static permittivity of 8.9 to 12.7 by axis.", "A charge more negative than −2 would be unusual for this defect, and isn't counted.", "Only the nearest neighbours are listed, so longer bonds may be left out.", "The remaining notes are on the crystal's structure and ground state.", "The gap in r²SCAN+rVV10 is typically 20 to 30% too narrow, by our tests."], "caution": "Some of these results are doubtful; see the notes after them.", "values": {"host_band_gap_eV": 5.8, "stable_charges": [2, 0, -2], "further_charges_may_be_stable": true, "transition_levels": [{"charges": "+2/0", "above_valence_band_eV": 2.79, "below_conduction_band_eV": 3.01}, {"charges": "0/-2", "above_valence_band_eV": 4.65, "below_conduction_band_eV": 1.15}]}, "structure": {"cell": {"a": 4.497, "c": 4.67}, "sites": [["Sn", "1a", 0, 0, 0], ["B", "2b", "1/3", "2/3", 0.4104], ["O", "3c", 0.3924, 0, 0.3059], ["F", "2b", "1/3", "2/3", 0.7148]], "relaxed_in": "r²SCAN+rVV10", "starting_structure": "a calculated one from the Open Quantum Materials Database"}, "ground_state": {"method": "r²SCAN+rVV10", "program": "our DFT code", "energy_above_hull_meV_per_atom": 0, "magnetic_order": "none"}, "notes_on_the_results": {"notes": ["VASP then ran HSE06 on seven of the defect's structures and on the perfect cell, with the atoms held. Those are the states that were stable in r²SCAN or might become so, and the hybrid hasn't tested any other charge. The valence-band top is the perfect cell's highest level, moved by r²SCAN's step from its k-point to the true top, and the gap of 5.8 eV is HSE06's by our DFT code. These values leave out spin–orbit coupling, which narrows the ground state's gap by 0.05 eV.", "The study in r²SCAN has these doubts. At a charge of −4, but for the move of the conduction-band bottom to HSE06's, electrons are bound hardly more deeply than in the perfect crystal, if at all, and may lie on the host. So that charge isn't counted. With the Fermi level at the valence-band top, F on O's site and a distant vacancy of F together cost 1.2 eV less, so there this vacancy may turn into such a pair. Whether a charge more negative than −2 is stable isn't known, since that turns on an energy that this method can't give. The hybrid ran only on its structures, so a level beside a charge of −4 isn't settled here either.", "As the Fermi level rises through the gap, the defect's charge seems to go from +2 to 0, then −2, then −4. (+2/0) lies 2.79 eV above the valence-band top and 3.01 eV below the conduction-band bottom. It takes more than one electron at once (negative U), and there the charge +1 lies 0.24 eV higher. (0/−2) lies 4.65 eV above the valence-band top and 1.15 eV below the conduction-band bottom. It takes more than one electron at once (negative U), and there the charge −1 lies 0.32 eV higher. (−2/−4) isn't settled, and came out 4.93 eV above the valence-band top and 0.88 eV below the conduction-band bottom. It takes more than one electron at once (negative U), and there the charge −3 lies 0.13 eV higher.", "Counting from the valence-band top, the study from r²SCAN+rVV10's energies, in the same gap, has (+2/0) at 2.71 eV; (0/−2) at 4.57 eV; (−2/−4) at 4.97 eV. Not all of that study's levels are settled.", "At a charge of +2, its 2 nearest B (at first 1.47 Å away) move about 0.45 Å outwards. At a charge of 0, its 2 nearest B (at first 1.47 Å away) move about 0.15 Å inwards. At a charge of −2, its 2 nearest B (at first 1.47 Å away) move about 0.15 Å outwards. At a charge of −4, one Sn atom nearby moves 1.5 Å towards the site, and then has 4 O at 2.51 to 2.78 Å, 4 B at 2.60 to 3.05 Å and 1 Sn at 2.97 Å.", "At a charge of −4 the defect has more electrons than its kind usually holds. The extra electrons may be trapped on the host's atoms beside it, and no run shows whether they would be lower if trapped far away.", "HSE06 often makes so wide a gap too narrow, by a few tenths of an eV or, in the widest, by over 2 eV, so levels may lie further from one edge or both than is given, and one just inside the true gap may be missed."]}, "run_times": {"this_property": ["Our DFT code, r²SCAN single point (8 atoms, 5×5×5 k-mesh): 3 s on 4 vCPUs (Intel Xeon 6975P-C).", "Our DFT code, r²SCAN single point (8 atoms, 648 k-points): 11 s on 4 vCPUs (Intel Xeon).", "Our DFT code, r²SCAN single point with band energies, 3 runs (8 atoms): from 6 s (5×5×5 k-mesh, bands at 24 k-points) to 11 s (5×5×5 k-mesh, bands at 108 k-points) on 4 vCPUs (Intel Xeon), summing to 24 s.", "Our DFT code, HSE06 single point with band energies (8 atoms, 81 k-points, bands at 3 k-points): 16 s on 16 vCPUs (Intel Xeon).", "Our DFT code, r²SCAN DFPT Γ-point phonons, permittivity and Born charges with their ground state (8 atoms, 5×5×5 k-mesh, further k-points of its own for the field's response): 33 s on 4 vCPUs (Intel Xeon).", "pydefect, finite-size charge corrections, 29 runs: 2 to 4 s each on 4 vCPUs, summing to 78 s.", "Its runs, timed or not, include those on the perfect crystal, and the semilocal search for the defect's structures."]}}